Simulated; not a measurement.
{"formula": "NiAu5In4", "space_group": "C2/m", "property": "orbital make-up of the electronic states", "method": {"name": "r²SCAN, with Löwdin's projections of the states", "program": "our DFT code", "known_error": "In our tests on 61 crystals, our DFT code and VASP agreed within 0.05 eV on a centre and 1 point on a share nine times in ten, but another choice of orbitals often changes a share by 10 to 60% of itself, and typically moves a centre by 0.1 eV, or by 0.3 for an early metal's d and 0.7 for a metal's p."}, "notes": ["Our DFT code projects the states on free atoms' orbitals, made orthogonal by Löwdin's method, and our own script averages over energy, so counts and shares are approximate.", "A shell's centre is the mean energy of the middle 80% of its filled states, over all its element's atoms, and its marks are the means around their 10% and 90% points. Its count includes its share of the bonds, so a formally empty shell has one too.", "Energies are from the Fermi level, and states are counted down to −12 eV, or −17 for In 5s and In 5p. A shell may have gaps between its marks, so its centre is a mean and needn't be a level. Weight in a distant band can pull a mark far out, and the centre too.", "Densities of states are of both spins, and are converged to about 5%, except beside narrow peaks and in dips. Those at the Fermi level are averaged over about 0.1 eV, so beside a steep edge they take in its tail.", "The rest of the states lies in shells that aren't named, such as most elements' outer s, or in no orbital, as between the atoms. Most metals' empty p shells aren't projected on, so their neighbours' counts and shares take in part of that weight.", "These states are calculated without spin–orbit coupling, which would split Au 5d and In 5p."], "structure": {"cell": {"a": 18.812, "b": 4.049, "c": 5.429, "beta": 99.03}, "sites": [["Ni", "2a", 0, 0, 0], ["Au", "2c", 0, 0, 0.5], ["Au", "4i", 0.2887, 0, 0.8843], ["Au", "4i", 0.3048, 0, 0.3913], ["In", "4i", 0.1267, 0, 0.2926], ["In", "4i", 0.4319, 0, 0.1742]], "relaxed_in": "r²SCAN", "starting_structure": "a calculated one from the Alexandria database"}, "values": {"filled_shells": {"Ni 3d": {"electrons_per_atom": 8.9, "centre_eV": -1.79, "lower_mark_eV": -2.8, "upper_mark_eV": -1.1}, "Au 5d": {"electrons_per_atom": 9.6, "centre_eV": -4.74, "lower_mark_eV": -6.3, "upper_mark_eV": -3.1}, "In 5s": {"electrons_per_atom": 1.3, "centre_eV": -5.51, "lower_mark_eV": -8.5, "upper_mark_eV": -1.3}, "In 5p": {"electrons_per_atom": 2.0, "centre_eV": -3.65, "lower_mark_eV": -7.5, "upper_mark_eV": -0.5}}, "states_at_the_fermi_level_per_eV_per_atom": 0.38, "mean_states_per_eV_per_atom_in_ranges_from_the_fermi_level": {"−1.5 to 0 eV": 0.42, "−0.3 to 0 eV": 0.37, "0 to 0.3 eV": 0.41, "0 to 1.5 eV": 0.34}, "shares_at_the_fermi_level_percent": {"In 5p": 46, "Ni 3d": 15, "Au 5d": 12, "In 5s": 10, "the rest": 17}, "states_at_the_fermi_level_per_eV_per_atom_of_its_element": {"Ni 3d": 0.57, "Au 5d": 0.09, "In 5s": 0.098, "In 5p": 0.44}}, "ground_state": {"method": "r²SCAN", "program": "our DFT code", "energy_above_hull_meV_per_atom": 24, "magnetic_order": "none"}, "notes_on_the_results": {"notes": ["Within 1.5 eV of the Fermi level the density of states, per eV and atom and averaged over about 0.1 eV, is highest (0.99) at the lower end of that range. Within 1.5 eV of the Fermi level it is lowest (0.27) at the upper end of that range."]}, "run_times": {"this_property": ["Our DFT code, r²SCAN single point with density of states (10 atoms, 567 k-points, 3,468-point k-mesh for the density of states): 75 s on 16 vCPUs (AMD EPYC)."]}}